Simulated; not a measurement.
{"formula": "Mg4Au2In", "space_group": "R-3m", "property": "Bader charges", "method": {"name": "r²SCAN, with Bader's analysis of the density", "program": "our DFT code", "known_error": "In our tests on over 100 crystals, our DFT code's and VASP's mean charges of an element differed by 0.01 e in the median, and by about 0.3 e at most, in perchlorates, where our DFT code's match a calculation with all the electrons."}, "notes": ["A Bader charge is not an oxidation state: in a salt it's usually smaller, and in an alloy it also counts how the atoms share the space.", "Our own script averages the atoms' charges, and gives any maximum of the density on a bond between two like atoms of a non-metal or metalloid to those atoms.", "Electrons between the atoms, as in an electride, count as an atom's unless the density has a maximum there.", "The values leave out spin–orbit coupling."], "structure": {"cell": {"a": 4.657, "c": 22.622}, "sites": [["Mg", "6c", 0, 0, 0.1317], ["Mg", "6c", 0, 0, 0.3888], ["Au", "6c", 0, 0, 0.2513], ["In", "3a", 0, 0, 0]], "relaxed_in": "r²SCAN", "starting_structure": "a calculated one from the Alexandria database"}, "values": {"mean_charges_e": {"Mg": 1.54, "Au": -2.69, "In": -0.76}, "mean_basin_volumes_Å3": {"Mg": 7.0, "Au": 42.7, "In": 28.1}}, "ground_state": {"method": "r²SCAN", "program": "our DFT code", "energy_above_hull_meV_per_atom": 34, "magnetic_order": "none"}, "run_times": {"this_property": ["Our DFT code, r²SCAN single point with Bader charges (7 atoms, 784 k-points): 14 s on 4 vCPUs (AMD EPYC)."]}}